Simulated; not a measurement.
{"material": "HfO2 with uncompensated vacancies on 3.12% of the O sites, as a (111) film at 0% biaxial strain", "series": ["HfO2 with n uncompensated anion vacancies, in a cell of 32 formula units, as a (111) film at 0% strain: the number n changes", "Fluorite oxides with 2 uncompensated anion vacancies, in a cell of 32 formula units, as a (111) film at 0% strain: the host changes", "HfO2 with 2 uncompensated anion vacancies, in a cell of 32 formula units, as a (111) film: the strain changes"], "method": "Plane-wave PAW DFT in our DFT code, with static nuclei, in a neutral periodic cell of 32 formula units, Hf32O62. Structures were searched with the learned potential PET-MAD, which also proposed the steps, and relaxed on r²SCAN+rVV10's forces at the k-point (¼, ¼, ¼). Values in r²SCAN, PBEsol and LDA are each relaxed again in that functional, on its own lattice, and HSE06's are single points on the r²SCAN+rVV10 structures. Energies, gaps and charges are taken on four k-points that include Γ, after a search for lower electronic states, which also tries spin in the main method, and in the others if the gap is narrow. A gap is between the last filled and the first empty level there, a defect's included. The smooth cutoff is centred at 570 eV, or 510 eV in HSE06. The film is a bulk cell with no surfaces, whose plane is held at this strain from the same composition's stress-free polar phase (positive is tensile). It can stretch and shear out of that plane. The polar phase's long axis is a, its polar and spacer layers alternate along b, and its polar axis is c. Space groups are those of the pure oxides. The starting state was tested for a plateau by relaxing its atoms further, towards 0.001 eV/Å, and then its cell if they moved, and any fall of over 0.5 meV per formula unit was kept. The reversed states and any minimum on a route weren't tested so. Coordinations are Hoppe's effective ones, with their weighted bond lengths. The dopants' and vacancies' sites aren't searched again in the reversed state, so it can differ in energy. Uniform reversal is a climbing elastic band on which the rows of anions along c are held in step, as is the ions' net shift along a and b. The atoms are otherwise free. A barrier is its top over the starting state. That top wasn't tested for a second unstable direction, so a lower way may lie beside it. The polarisation is half the charge that a reversal moves along c, by Berry phases. Those phases, and the images' and the reversed state's energies, are at (¼, ¼, ¼). The steepest slope is the field along c at which the band's own path would run downhill throughout. Nothing is relaxed in a field, so it only estimates the intrinsic coercive field. Real films switch by nuclei and moving walls, at lower fields. The free path holds no atoms, and its barrier depends on the cell's size. It was searched with PET-MAD, on which its way between the saddles rests. The other methods have only the saddle that is highest in the main one. PET-MAD would relax an uncompensated vacancy as a charged one, so it searched with those filled, and DFT refined the summits with them empty. So a path that begins at such a vacancy wasn't looked for.", "known_errors": ["The checks against measurements give mean differences, for r²SCAN+rVV10 unless another method is named. Our marks were set beforehand. A value's is in brackets, and changes between compositions or stresses have to be within 50% of their size, with 80% going the right way.", "The polarisation by the tetragonal route, against spontaneous ones inferred from Y-doped HfO2 films: 12% off on 3 values (mark 20%). This met our marks.", "That polarisation, against √3 times the remanent one of (111) HfO2 films with Ce, Y or Zr: 2.1 times as large on 5 values (mark 20%); the changes are 46% off; 2 of 2 go the right way. This missed our marks. A remanent value counts only the part of a film that is polar and switches.", "The steepest slope of a uniform reversal's energy against its polarisation, on the route where it's least, against the coercive fields along c of (111) HfO2 films with Ce, Y or Zr: 7.7 times as large on 5 values (mark 50%). This missed our marks. Films switch by nuclei and moving walls.", "Barriers have no measured values. Other dopants weren't checked, nor the effects of vacancies or strain.", "VASP's r²SCAN+rVV10 differs by 4% on 22 barriers (of 74 meV per formula unit on average).", "In undoped crystals, on 24 barriers (of 106 meV per formula unit on average), the differences from the RPA are 5% for r²SCAN+rVV10, 7% for r²SCAN, 5% for PBEsol, 9% for LDA and 12% for HSE06.", "The free path is searched twice, the second time harder, and the lower sound one is kept. ", "Our DFT code warns that the Berry phases' mesh is coarse, but 2×2×4 k-points changed 15 polarisations by 0.3% at most.", "Another quasi-random arrangement of the dopants changed 48 uniform barriers by 11% on average, and 37 meV per formula unit at most."], "starting_state": {"r²SCAN+rVV10": {"a_b_c_A": [5.229, 5.015, 5.024], "volume_per_cation_site_A3": 32.94, "by_element": {"Hf": {"coordination": 6.6, "bond_A": 2.128, "bader_charge_e": 2.65}, "O": {"coordination": 3.4, "bond_A": 2.127, "bader_charge_e": -1.37}}, "mean_anion_shifts_from_fluorite_A": {"tetragonal_along_a": 0.36, "polar_along_c": 0.302, "antipolar_along_c": 0.3}, "mean_stress_in_the_plane_GPa": -0.1}, "gap_eV": {"r²SCAN+rVV10": 1.6, "HSE06": 2.17}}, "uniform_reversal": {"by the tetragonal structure": {"motion": "The threefold oxygens go back through their fluorite sites, and the same layers end polar.", "barrier_meV_per_formula_unit": {"r²SCAN+rVV10": 82.2, "r²SCAN": 82.4, "PBEsol": 78.2, "LDA": 76.4, "HSE06": 76.0}, "polarisation_uC_per_cm2": {"r²SCAN+rVV10": 55.3, "r²SCAN": 53.2, "PBEsol": 55.8, "LDA": 58.3}, "steepest_slope_as_a_field_there_and_back_MV_per_cm": {"r²SCAN+rVV10": [19.4, 20.0], "r²SCAN": [19.0, 20.5], "PBEsol": [18.8, 20.0], "LDA": [19.4, 19.4]}, "reversed_state's_energy_meV_per_formula_unit": {"r²SCAN+rVV10": 0.0, "r²SCAN": 0.0, "PBEsol": 0.0, "LDA": 0.0}, "r²SCAN+rVV10": {"tetragonal_minimum": "yes", "polarisation_normal_to_the_film_uC_per_cm2": 32.3, "anions'_mean_travel_against_the_cations_A": 0.603, "effective_charge_of_an_anion_over_that_travel_e": -1.94, "images": {"charge_switched_uC_per_cm2": [0.0, 7.0, 14.4, 23.0, 34.3, 44.5, 56.1, 66.5, 76.0, 87.3, 96.3, 103.7, 110.5], "energy_meV_per_formula_unit": [0.0, 11.5, 39.1, 68.9, 82.2, 77.7, 73.4, 77.8, 82.1, 70.3, 39.9, 11.3, 0.0], "largest_force_left_eV_per_A": 0.07}}, "top": {"r²SCAN+rVV10": {"a_b_c_A": [5.196, 5.04, 5.045], "angles_deg": [89.5, 90.2, 90.1], "volume_per_cation_site_A3": 33.03, "by_element": {"Hf": {"coordination": 6.2, "bond_A": 2.122, "bader_charge_e": 2.66}, "O": {"coordination": 3.2, "bond_A": 2.122, "bader_charge_e": -1.37}}, "mean_anion_shifts_from_fluorite_A": {"tetragonal_along_a": 0.296, "polar_along_c": 0.107, "antipolar_along_c": 0.074}, "mean_stress_in_the_plane_GPa": -0.6}, "gap_eV": {"r²SCAN+rVV10": 1.64, "HSE06": 2.25}}}, "with the layers changing roles": {"motion": "The spacer layers turn polar as the polar ones turn into spacers. Halfway is the Pbcn structure, or the tetragonal one where the antipolar shift vanishes.", "barrier_meV_per_formula_unit": {"r²SCAN+rVV10": 102.9, "r²SCAN": 79.8, "PBEsol": 95.9, "HSE06": 70.1}, "HSE06_along_the_band": {"about": "The r²SCAN+rVV10 top is image 7, where the start is 0. HSE06 was run on each inner image whose r²SCAN+rVV10 energy over the start is positive and exceeds 80% of HSE06's at that top, and its highest counts as its top. Its own path wasn't relaxed.", "energy_by_image_meV_per_formula_unit": {"3": 52.2, "4": 65.9, "5": 69.5, "6": 68.8, "7": 68.6, "8": 70.1, "9": 60.4}}, "another_way": "In r²SCAN+rVV10 this band keeps an antipolar shift halfway, as the Pbcn structure does. A second band to the same state, begun by the tetragonal structure, has a barrier of 81.9 meV per formula unit. So this route's other values aren't for the lowest way to that state.", "polarisation_uC_per_cm2": {"r²SCAN+rVV10": 54.7, "r²SCAN": 52.6, "PBEsol": 55.2, "LDA": 57.9}, "steepest_slope_as_a_field_there_and_back_MV_per_cm": {"r²SCAN+rVV10": [17.6, 14.4], "r²SCAN": [15.5, 12.3], "PBEsol": [17.6, 13.9]}, "reversed_state's_energy_meV_per_formula_unit": {"r²SCAN+rVV10": 14.7, "r²SCAN": 14.8, "PBEsol": 13.1, "LDA": 11.8}, "no_field": "In LDA the band takes another way, or is too irregular for one.", "antipolar_shift_near_halfway_A": {"r²SCAN+rVV10": 0.25, "r²SCAN": 0.28, "PBEsol": 0.25, "LDA": 0.0}, "r²SCAN+rVV10": {"polarisation_normal_to_the_film_uC_per_cm2": 31.9, "anions'_mean_travel_against_the_cations_A": 0.578, "effective_charge_of_an_anion_over_that_travel_e": -2.01, "images": {"charge_switched_uC_per_cm2": [0.0, 7.6, 16.4, 25.7, 34.6, 42.9, 50.3, 57.3, 68.8, 80.0, 90.9, 100.8, 109.3], "energy_meV_per_formula_unit": [0.0, 11.3, 40.4, 71.7, 91.7, 100.3, 102.7, 103.3, 99.3, 82.2, 54.1, 26.2, 14.7], "largest_force_left_eV_per_A": 0.06}}, "top": {"r²SCAN+rVV10": {"a_b_c_A": [5.427, 4.973, 5.132], "angles_deg": [89.2, 86.7, 88.2], "volume_per_cation_site_A3": 34.55, "by_element": {"Hf": {"coordination": 5.7, "bond_A": 2.093, "bader_charge_e": 2.65}, "O": {"coordination": 3.0, "bond_A": 2.095, "bader_charge_e": -1.37}}, "mean_anion_shifts_from_fluorite_A": {"tetragonal_along_a": 0.426, "polar_along_c": -0.008, "antipolar_along_c": 0.249}, "mean_stress_in_the_plane_GPa": -0.4}, "gap_eV": {"r²SCAN+rVV10": 1.76, "HSE06": 2.36}}}, "across the cation planes": {"motion": "The threefold oxygens go on through a plane of cations, by the Pbcm structure. That moves charge the opposite way to the other two routes.", "barrier_meV_per_formula_unit": {"r²SCAN+rVV10": 153.4, "r²SCAN": 168.3, "PBEsol": 153.1, "LDA": 147.4, "HSE06": 183.5}, "polarisation_uC_per_cm2": {"r²SCAN+rVV10": 66.9, "r²SCAN": 68.2, "PBEsol": 66.4, "LDA": 65.9}, "steepest_slope_as_a_field_there_and_back_MV_per_cm": {"r²SCAN+rVV10": [16.6, 16.7], "r²SCAN": [17.6, 17.6], "PBEsol": [16.9, 16.9], "LDA": [17.0, 17.0]}, "reversed_state's_energy_meV_per_formula_unit": {"r²SCAN+rVV10": 0.0, "r²SCAN": 0.0, "PBEsol": 0.0, "LDA": 0.0}, "r²SCAN+rVV10": {"polarisation_normal_to_the_film_uC_per_cm2": 39.1, "anions'_mean_travel_against_the_cations_A": 0.692, "effective_charge_of_an_anion_over_that_travel_e": -2.05, "images": {"charge_switched_uC_per_cm2": [0.0, 7.3, 18.1, 32.5, 49.1, 66.9, 84.6, 101.2, 115.6, 126.4, 133.7], "energy_meV_per_formula_unit": [0.0, 9.8, 42.0, 90.5, 135.0, 153.1, 135.1, 90.6, 42.2, 9.9, 0.0], "largest_force_left_eV_per_A": 0.08}}, "top": {"r²SCAN+rVV10": {"a_b_c_A": [5.271, 4.976, 4.918], "angles_deg": [91.7, 90.7, 90.0], "volume_per_cation_site_A3": 32.23, "by_element": {"Hf": {"coordination": 5.9, "bond_A": 2.115, "bader_charge_e": 2.64}, "O": {"coordination": 3.1, "bond_A": 2.103, "bader_charge_e": -1.36}}, "mean_anion_shifts_from_fluorite_A": {"tetragonal_along_a": 0.382, "polar_along_c": 0.635, "antipolar_along_c": 0.635}, "mean_stress_in_the_plane_GPa": 2.0}, "gap_eV": {"r²SCAN+rVV10": 2.03, "HSE06": 2.6}}}}, "easiest_uniform_route": {"r²SCAN+rVV10": "with the layers changing roles or by the tetragonal structure (within 2 meV)", "r²SCAN": "with the layers changing roles", "note": "r²SCAN+rVV10 counts the second band with the layers changing roles. The other methods have only the first bands."}, "lowest_free_path_found": {"search": "PET-MAD relaxed 14 paths, towards 3 reversed states. The one that was kept, by its r²SCAN+rVV10 top, began as the route across the cation planes, taken by single rows of oxygen. It has 8 high summits in PET-MAD, of which r²SCAN+rVV10 refined 2. No path began from the second, lower band with the layers changing roles, which might have led to a lower one.", "barrier_meV_per_formula_unit": {"r²SCAN+rVV10": 53.6, "r²SCAN": 53.8, "PBEsol": 49.7, "LDA": 52.6, "HSE06": 52.1}, "PET-MAD": {"deepest_well_on_the_way_under_both_polar_states_meV_per_formula_unit": 15}, "r²SCAN+rVV10": {"barrier_eV_per_cell": 1.72, "barrier_over_the_lowest_uniform_one": 0.65, "rows_of_oxygen_at_the_top": {"under a fifth of the way": 0, "on their way": 4, "over four fifths of the way": 4}}, "top": {"r²SCAN+rVV10": {"a_b_c_A": [5.194, 5.049, 5.075], "angles_deg": [89.0, 89.9, 90.0], "volume_per_cation_site_A3": 33.27, "by_element": {"Hf": {"coordination": 6.4, "bond_A": 2.129, "bader_charge_e": 2.65}, "O": {"coordination": 3.4, "bond_A": 2.126, "bader_charge_e": -1.37}}, "mean_anion_shifts_from_fluorite_A": {"tetragonal_along_a": 0.311, "polar_along_c": 0.874, "antipolar_along_c": 0.868}, "mean_stress_in_the_plane_GPa": 3.0}, "gap_eV": {"r²SCAN+rVV10": 1.62, "HSE06": 2.19}}}, "changes": {"from": "HfO2 with uncompensated vacancies on 3.12% of the O sites, stress-free", "the barrier to uniform reversal by the tetragonal structure, in meV per formula unit": {"r²SCAN+rVV10": 1.8, "r²SCAN": 3.3, "PBEsol": 2.1, "LDA": 1.0, "HSE06": 1.8, "methods_agree_on_the_sign": "too close to tell"}, "the barrier to uniform reversal with the layers changing roles, in meV per formula unit": {"r²SCAN+rVV10": -10.9, "r²SCAN": -6.4, "PBEsol": -15.5, "HSE06": 1.1, "methods_agree_on_the_sign": "too close to tell among these, but there is no value in LDA", "note": "The other case's record lists a doubt on this."}, "the barrier to uniform reversal across the cation planes, in meV per formula unit": {"r²SCAN+rVV10": 7.0, "r²SCAN": 5.1, "PBEsol": 6.2, "LDA": 10.3, "HSE06": 2.1, "methods_agree_on_the_sign": "yes"}, "the barrier on the lowest free path found, in meV per formula unit": {"methods_agree_on_the_sign": "yes", "note": "In the other case the free path's top may not be its true saddle."}, "the polarisation that reverses by the tetragonal structure, in μC/cm²": {"r²SCAN+rVV10": 0.0, "r²SCAN": 0.0, "PBEsol": 0.0, "LDA": 0.0, "methods_agree_on_the_sign": "too close to tell"}, "the polarisation that reverses across the cation planes, in μC/cm²": {"r²SCAN+rVV10": 0.0, "r²SCAN": -0.1, "PBEsol": -0.1, "LDA": -0.1, "methods_agree_on_the_sign": "too close to tell"}}, "r²SCAN+rVV10_structure_at_the_top_by_the_tetragonal_structure": {"cell_A": [[10.392, 0.05, 0.041], [-0.069, 10.08, 0.041], [-0.069, 0.05, 10.091]], "fractional_positions": {"Hf": "0.0083 0.9996 0.0079; 0.0064 0.0017 0.5085; 0.9915 0.2535 0.2643; 0.9953 0.2518 0.7588; 0.0087 0.5029 0.0073; 0.0039 0.5065 0.5113; 0.9939 0.7474 0.2632; 0.9958 0.7482 0.7600; 0.2401 0.0051 0.2566; 0.2446 0.0044 0.7598; 0.2481 0.2483 0.0143; 0.2570 0.2530 0.5095; 0.2495 0.5032 0.2643; 0.2485 0.5058 0.7606; 0.2591 0.7493 0.0116; 0.2599 0.7510 0.5140; 0.4952 0.0076 0.0227; 0.5051 0.0048 0.5125; 0.4879 0.2404 0.2581; 0.4935 0.2448 0.7685; 0.5046 0.4983 0.0180; 0.5053 0.5012 0.5174; 0.4983 0.7501 0.2644; 0.5005 0.7504 0.7685; 0.7485 0.9991 0.2610; 0.7445 0.9987 0.7622; 0.7608 0.2404 0.0116; 0.7562 0.2454 0.5136; 0.7442 0.5000 0.2677; 0.7426 0.4984 0.7681; 0.7569 0.7435 0.0109; 0.7525 0.7487 0.5139", "O": "0.0998 0.1216 0.3722; 0.1482 0.1296 0.6301; 0.1029 0.1338 0.8885; 0.0937 0.3652 0.1339; 0.1523 0.3759 0.3891; 0.0942 0.3820 0.6418; 0.1548 0.3850 0.8912; 0.1502 0.6242 0.1349; 0.1039 0.6256 0.3837; 0.1477 0.6311 0.6356; 0.1062 0.6331 0.8860; 0.0930 0.8866 0.1548; 0.1562 0.8803 0.4041; 0.0930 0.8871 0.6542; 0.1597 0.8860 0.9030; 0.3507 0.1196 0.3835; 0.3967 0.1194 0.6411; 0.3509 0.1161 0.8957; 0.3397 0.3591 0.1563; 0.4078 0.3653 0.4060; 0.3417 0.3649 0.6537; 0.4069 0.3630 0.9082; 0.3990 0.6205 0.1455; 0.3522 0.6162 0.3951; 0.4005 0.6207 0.6462; 0.3540 0.6161 0.8953; 0.3456 0.8728 0.1518; 0.4107 0.8628 0.4088; 0.3431 0.8650 0.6586; 0.4107 0.8627 0.9092; 0.6440 0.1372 0.1483; 0.6002 0.1428 0.3998; 0.6474 0.1363 0.6489; 0.6023 0.1294 0.8987; 0.5841 0.3961 0.1747; 0.6641 0.4004 0.4261; 0.5861 0.3926 0.6715; 0.6593 0.3856 0.9194; 0.6507 0.6380 0.1492; 0.6006 0.6399 0.3998; 0.6510 0.6359 0.6494; 0.6036 0.6281 0.8979; 0.5927 0.8908 0.1562; 0.6588 0.8929 0.4055; 0.5928 0.8874 0.6518; 0.6589 0.8770 0.8980; 0.9055 0.1183 0.1351; 0.8508 0.1230 0.3850; 0.8996 0.1210 0.6337; 0.8543 0.1139 0.8858; 0.8349 0.3590 0.1603; 0.9058 0.3684 0.4057; 0.8397 0.3627 0.6600; 0.9080 0.3599 0.9068; 0.9017 0.6124 0.1431; 0.8525 0.6237 0.3921; 0.8981 0.6174 0.6417; 0.8556 0.6135 0.8933; 0.8424 0.8628 0.1517; 0.9052 0.8687 0.3987; 0.8442 0.8664 0.6518; 0.9099 0.8592 0.9035"}}, "notes_on_the_results": {"doubts": ["In LDA the band with the layers changing roles settled on another way than in r²SCAN+rVV10, so its top (77.0 meV per formula unit) isn't counted as this route's barrier."]}, "run_times": ["tighter r²SCAN+rVV10 relaxations of the phases in our DFT code, 6 runs (94 atoms): 63 to 255 s each on 8 vCPUs (AMD EPYC, Intel Xeon).", "one route's r²SCAN+rVV10 relaxations and elastic bands in our DFT code, with starts and steps from PET-MAD, 4 runs (94 atoms): 1,394 to 2,917 s each on 8 vCPUs (Intel Xeon).", "a search for paths with PET-MAD, and its r²SCAN+rVV10 saddles in our DFT code, 2 runs (94 atoms): 1,800 to 3,235 s each on 16 vCPUs (AMD EPYC, Intel Xeon).", "r²SCAN+rVV10 single points in our DFT code, with a search for lower electronic states and Bader charges (94 atoms): 7,813 s on 8 vCPUs (Intel Xeon).", "the phases, bands and saddle relaxed again in r²SCAN, in our DFT code, with steps from PET-MAD (94 atoms): 8,348 s on 8 vCPUs (Intel Xeon).", "tighter r²SCAN relaxations of the phases in our DFT code (94 atoms): 437 s on 8 vCPUs (AMD EPYC).", "r²SCAN single points in our DFT code, with a search for lower electronic states (94 atoms): 879 s on 8 vCPUs (AMD EPYC).", "the phases, bands and saddle relaxed again in PBEsol, in our DFT code, with steps from PET-MAD (94 atoms): 2,693 s on 8 vCPUs (Intel Xeon).", "tighter PBEsol relaxations of the phases in our DFT code (94 atoms): 253 s on 8 vCPUs (AMD EPYC).", "PBEsol single points in our DFT code, with a search for lower electronic states (94 atoms): 955 s on 8 vCPUs (Intel Xeon).", "the phases, bands and saddle relaxed again in LDA, in our DFT code, with steps from PET-MAD (94 atoms): 4,192 s on 8 vCPUs (Intel Xeon).", "tighter LDA relaxations of the phases in our DFT code (94 atoms): 796 s on 8 vCPUs (Intel Xeon).", "LDA single points in our DFT code, with a search for lower electronic states (94 atoms): 192 s on 8 vCPUs (AMD EPYC).", "HSE06 single points in our DFT code, with a search for lower electronic states, 2 runs (94 atoms): 70 to 207 s each on one H100.", "r²SCAN+rVV10 single points in our DFT code, with a search for lower electronic states and Berry phases (94 atoms): 6,450 s on 8 vCPUs (Intel Xeon).", "r²SCAN single points in our DFT code, with a search for lower electronic states and Berry phases (94 atoms): 4,069 s on 8 vCPUs (Intel Xeon).", "PBEsol single points in our DFT code, with a search for lower electronic states and Berry phases (94 atoms): 1,682 s on 8 vCPUs (Intel Xeon).", "LDA single points in our DFT code, with a search for lower electronic states and Berry phases (94 atoms): 1,911 s on 8 vCPUs (Intel Xeon).", "r²SCAN+rVV10 single points in our DFT code, with a search for lower electronic states (94 atoms): 509 s on 8 vCPUs (Intel Xeon)."]}